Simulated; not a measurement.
{"material": "amorphous As₂₇Sb₅Se₃₅.₄S₃₂.₆", "family": "chalcogenide glasses", "design": {"Ge": 0, "As": 27, "Sb": 5, "Si": 0, "Ga": 0, "chalcogens": {"Se": 52, "S": 48}}, "nominal_atomic_percent": {"As": 27, "Sb": 5, "Se": 35.36, "S": 32.64}, "method": "One small cell of this glass, which a learned potential quenched from the melt. r²SCAN-D3 in the DFT code relaxed the atoms without spin, in a cell whose volume the potential had set, and HSE06 was run on the result. A gap lies between a cell's highest filled and lowest empty levels at Γ. The gap without tail states leaves about four orbitals per hundred atoms out of each band. The formation energy is from the elements' crystals, with no correction. The quench is many orders of magnitude faster than any real melt's, and the glass has no hydrogen or pores, so a deposited film may be denser or lighter. This composition may crystallise or unmix when it is really melted. In tests r²SCAN-D3 lowered the potential's resting cells by 20 to 75 meV/atom, so the potential's structures are approximate. No glass with Sb and without Ge was compared with measurements. In such selenides this potential has given Sb four Se at 2.72 Å, where measured Ge–Ga–Sb–Se glasses have three at 2.58 Å, so this network may be its artefact.", "check_against_measurements": "None of these values has been checked against measurements.", "atoms_in_the_cell": {"As": 22, "S": 26, "Sb": 4, "Se": 28}, "shows_crystalline_order": false, "formation_energy_ev_per_atom": -0.043, "r2scan_gap_ev": 0.853, "r2scan_gap_without_tail_states_ev": 1.852, "hse06_gap_ev": 1.285, "hse06_gap_without_tail_states_ev": 2.426, "relaxation": {"converged": true, "steps": 71, "energy_change_ev": -3.493, "largest_force_left_ev_per_angstrom": 0.044}, "structure_from_the_learned_potential": {"cubic_cell_side_angstrom": 13.213, "positions_angstrom": {"As": [[4.408, 0.778, 9.436], [7.446, 4.947, 2.456], [12.649, 12.688, 11.873], [4.593, 9.661, 6.782], [9.401, 12.56, 0.38], [4.662, 4.818, 4.595], [11.488, 8.102, 1.374], [8.829, 1.921, 2.429], [3.499, 0.235, 6.259], [12.083, 2.112, 4.481], [9.137, 2.105, 6.61], [1.962, 11.218, 9.627], [2.393, 4.855, 1.292], [2.864, 12.933, 2.802], [6.7, 7.841, 4.705], [0.119, 12.456, 5.811], [13.124, 4.296, 3.628], [3.056, 4.625, 7.695], [8.948, 8.495, 9.423], [11.251, 11.333, 9.285], [5.767, 7.047, 9.333], [8.382, 12.11, 7.058]], "S": [[1.505, 5.296, 6.214], [0.568, 4.052, 0.184], [8.546, 3.644, 0.93], [8.714, 9.57, 2.592], [6.775, 8.959, 6.675], [8.977, 0.658, 8.369], [11.867, 6.87, 12.752], [12.428, 9.969, 0.546], [1.656, 6.532, 10.607], [1.743, 10.921, 3.16], [2.277, 8.121, 0.601], [1.924, 2.769, 8.367], [2.137, 11.606, 6.457], [0.899, 1.199, 5.005], [4.299, 3.349, 6.265], [9.258, 8.575, 0.919], [4.155, 12.106, 1.181], [5.589, 12.912, 11.094], [5.256, 12.895, 7.648], [13.095, 11.443, 3.749], [6.387, 5.285, 12.273], [0.076, 5.587, 9.822], [2.43, 10.55, 11.706], [9.217, 0.479, 11.615], [5.703, 2.621, 9.558], [12.254, 4.082, 1.51]], "Sb": [[2.985, 13.144, 12.504], [6.14, 2.03, 11.945], [0.448, 8.472, 12.101], [1.528, 7.699, 6.709]], "Se": [[2.079, 3.384, 3.156], [10.31, 10.642, 7.156], [13.174, 9.856, 9.119], [4.731, 12.77, 4.336], [3.8, 2.453, 12.929], [1.432, 6.9, 2.22], [10.093, 9.973, 10.922], [5.779, 3.302, 3.08], [0.69, 0.33, 0.521], [12.538, 7.966, 5.3], [8.831, 5.034, 8.562], [7.397, 0.228, 1.439], [0.514, 3.373, 9.989], [6.026, 6.303, 1.012], [4.603, 5.994, 11.189], [9.09, 8.096, 4.306], [9.73, 6.349, 10.257], [11.214, 1.344, 11.242], [10.832, 0.84, 1.601], [0.896, 0.169, 10.07], [6.909, 8.679, 10.656], [11.506, 2.655, 6.746], [9.039, 0.202, 5.119], [9.382, 6.283, 6.59], [11.495, 7.176, 7.247], [3.9, 8.51, 8.822], [6.662, 5.665, 5.728], [3.546, 8.257, 5.128]]}}, "structure_relaxed_by_dft": {"cubic_cell_side_angstrom": 13.213, "positions_angstrom": {"As": [[4.491, 0.994, 9.459], [7.956, 4.679, 2.303], [12.58, 13.056, 11.76], [4.812, 9.861, 6.826], [8.784, 12.111, 13.113], [5.022, 4.991, 4.487], [11.274, 8.174, 1.578], [8.619, 1.252, 2.352], [3.428, 0.465, 6.23], [12.218, 1.698, 4.06], [8.515, 1.516, 5.887], [1.784, 11.401, 9.619], [1.222, 4.368, 0.919], [2.458, 12.899, 2.862], [7.058, 7.998, 4.762], [0.093, 12.581, 6.349], [12.924, 4.045, 4.325], [3.62, 4.824, 7.612], [9.397, 8.223, 9.45], [11.343, 11.366, 9.351], [5.974, 7.284, 9.44], [8.078, 12.017, 7.669]], "S": [[2.126, 5.573, 6.112], [12.215, 3.847, 1.045], [8.883, 3.05, 1.002], [9.301, 9.93, 3.189], [6.96, 9.165, 6.716], [8.534, 1.007, 8.085], [11.452, 6.925, 12.939], [12.468, 9.925, 0.826], [0.202, 7.218, 9.853], [1.429, 10.969, 3.583], [2.019, 7.617, 13.097], [2.189, 3.296, 8.535], [2.185, 11.795, 6.682], [0.844, 1.326, 5.351], [4.661, 3.421, 6.088], [9.107, 8.98, 1.377], [3.619, 11.843, 1.252], [5.782, 12.945, 10.889], [5.239, 0.047, 7.533], [12.839, 11.556, 4.309], [6.528, 5.117, 12.023], [0.004, 5.296, 10.429], [1.45, 10.616, 11.698], [9.229, 0.233, 11.233], [5.733, 2.854, 9.653], [11.671, 4.939, 2.676]], "Sb": [[2.912, 13.211, 12.541], [6.322, 1.945, 11.932], [13.163, 8.556, 12.094], [1.848, 7.962, 6.477]], "Se": [[1.77, 3.544, 3.078], [10.235, 10.915, 7.314], [0.011, 10.145, 8.489], [4.49, 12.942, 4.219], [3.986, 2.303, 13.07], [1.413, 6.642, 1.724], [10.574, 9.692, 10.995], [5.936, 3.462, 2.798], [0.65, 0.864, 0.315], [12.98, 7.786, 4.85], [9.299, 5.215, 8.099], [6.948, 13.167, 1.144], [1.97, 4.198, 10.533], [7.571, 6.229, 0.46], [4.846, 6.372, 11.406], [9.446, 8.287, 4.666], [9.801, 5.982, 10.275], [10.926, 1.601, 11.514], [10.358, 12.998, 1.476], [0.697, 0.372, 9.793], [7.371, 8.866, 10.59], [10.925, 1.526, 6.11], [7.921, 12.439, 5.3], [11.356, 4.929, 7.011], [11.964, 7.243, 6.919], [4.06, 8.652, 8.89], [7.03, 5.757, 5.609], [3.906, 8.598, 4.98]]}}, "run_times": ["a learned potential's quench at 0.5 K/ps in LAMMPS, 4 melts to a run, 4 runs (399 to 401 atoms): 5,287 to 5,487 s each on 4 vCPUs (AMD EPYC).", "a learned potential's quench of 6 small cells in LAMMPS (80 atoms): 300 s on 4 vCPUs (AMD EPYC).", "r²SCAN-D3 relaxation, 6 runs (80 to 82 atoms): 97 to 842 s each on 16 vCPUs (AMD EPYC, Intel Xeon).", "r²SCAN-D3 single point, 6 runs (80 to 82 atoms): 7 to 30 s each on 16 vCPUs (AMD EPYC, Intel Xeon).", "HSE06 single point, 6 runs (80 to 82 atoms): 26 to 58 s each on 16 vCPUs (AMD EPYC, Intel Xeon)."]}